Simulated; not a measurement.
{"series": "B in place of the X (X is the site's own atom), at the dangling bond that H127 leaves in a stack of SiO₂ on Si(110), and in stacks of the same bonding, by the channel's share of Ge", "what_changes": "the channel's share of Ge", "about": "These values are gathered from the members' own records, and the series may have further members that aren't given here. A pair of members is compared in the methods that have both. The methods disagree on it if two put it in opposite orders, each by more than any stated margin, and it's otherwise too close to tell if one is within that margin. Signs are counted likewise. A percentage is null where the mean size is within the margin. Agreement between methods doesn't show that they're right.", "quantities": [{"quantity": "the energy that passivation takes up, in eV, with atoms exchanged with their elements and the Fermi level at mid-gap in the material that each member names", "methods_and_checks": [{"for": ["0%: a dangling bond on Si, backed by three O, with Si"], "about": "Plane-wave PAW DFT, with waves that fade out about a cutoff of 510 eV and end at 561, the one k-point (¼, ¼, ¼) and 0.01 eV of Gaussian smearing. The meta-GGA r²SCAN and the screened hybrid HSE06 each relaxed all the atoms, at a fixed lattice. The learned potential PET-MAD proposed the forms. Each defect is in its lowest held charge, and a group such as OH is whole unless a note says otherwise. A layer's band edges are calculated apart, in the same functional on a k-mesh, and lined up by the potential at its inner atoms. They are the bulk material's, and lack a thin layer's confinement, though a monolayer's are those of the lone sheet. A crystal's have r²SCAN's shift from spin–orbit coupling, which nothing else has, and a glass's lie in the tails of its bands. Against 10 measured activation energies of H₂'s reaction with dangling bonds and of the H's loss, with zero-point terms, HSE06 was 0.35 eV off on average (16% of their size). That missed our marks, but beat predicting no change between like cases. The others' mean misses were: HISS 0.36 eV (17%), r²SCAN 0.39 eV (18%). At the Si and Ge of a channel, its barriers counted from H₂ in the gas were on average 0.33 eV too low (21%), and its energies to free an H atom 0.48 eV too high (18%). Some of the measured barriers count from H₂ dissolved in the oxide, which could move that first error by 0.1 eV (6%) either way. Those are all in Si, SiGe, SiC or SiO₂, and no other material's, passivant's or step's energy was checked. r²SCAN's anharmonic X–H stretches were on average 2.6% from 12 measured ones, some of them on free surfaces. That failed our check, as it did no better between like cases than predicting no change. Against 10 measured levels of dangling bonds at Si and SiC under SiO₂, HSE06 was 0.58 eV off on average (28% of the gap). That failed our check, as it did no better between like cases than predicting no change. On Si its +1/0 levels were on average 0.31 eV too low (28%), and its 0/−1 levels 0.13 eV too high (12%). On SiC those of a C adatom over a second-layer C, which may not be the measured centre, were 2.01 eV too high (62%). Against 46 measured levels of main-group defects in bulk crystals, placed in the middle of such stacks' channels, HSE06 gave a value for 43, and was 0.13 eV off on average (7% of the gap). That missed our marks, but beat predicting no change between like cases. Against 24 measured levels of transition metals placed likewise, HSE06 was 0.18 eV off on average (13% of the gap). That passed our check. Against 9 measured levels in insulators, which are less surely assigned, HSE06 gave a value for 7, and was 0.54 eV off on average (8% of the insulator's calculated gap), mostly too low. That missed our marks, but beat predicting no change between like cases. Against 36 measured valence offsets at insulators, HSE06 was 0.73 eV off on average (36% of their size), mostly too low. That missed our marks, but beat predicting no change between like cases. HSE06's isotropic hyperfine couplings were a median of 22% from 9 measured ones. That missed our marks, but beat predicting no change between like cases. For SiO₂ on Si(110), the HSE06 barrier for holes from Si into amorphous SiO₂, as a mean over its interfaces, is 0.91 eV (20%) under the median of 4 laboratories' measurements. For SiO₂ on Si(110), the HSE06 barrier for electrons from the valence edge of Si into amorphous SiO₂, as a mean over its interfaces, is 0.33 eV (8%) under the median of 2 laboratories' measurements."}, {"for": ["25%: a dangling bond on Si, backed by three O, with Si₀.₇₅Ge₀.₂₅"], "about": "Plane-wave PAW DFT, with waves that fade out about a cutoff of 510 eV and end at 561, the one k-point (¼, ¼, ¼) and 0.01 eV of Gaussian smearing. The meta-GGA r²SCAN and the screened hybrid HSE06 each relaxed all the atoms, at a fixed lattice. The learned potential PET-MAD proposed the forms. Each defect is in its lowest held charge, and a group such as OH is whole unless a note says otherwise. A layer's band edges are calculated apart, in the same functional on a k-mesh, and lined up by the potential at its inner atoms. They are the bulk material's, and lack a thin layer's confinement, though a monolayer's are those of the lone sheet. A crystal's have r²SCAN's shift from spin–orbit coupling, which nothing else has, and a glass's lie in the tails of its bands. Against 10 measured activation energies of H₂'s reaction with dangling bonds and of the H's loss, with zero-point terms, HSE06 was 0.35 eV off on average (16% of their size). That missed our marks, but beat predicting no change between like cases. The others' mean misses were: HISS 0.36 eV (17%), r²SCAN 0.39 eV (18%). At the Si and Ge of a channel, its barriers counted from H₂ in the gas were on average 0.33 eV too low (21%), and its energies to free an H atom 0.48 eV too high (18%). Some of the measured barriers count from H₂ dissolved in the oxide, which could move that first error by 0.1 eV (6%) either way. Those are all in Si, SiGe, SiC or SiO₂, and no other material's, passivant's or step's energy was checked. r²SCAN's anharmonic X–H stretches were on average 2.6% from 12 measured ones, some of them on free surfaces. That failed our check, as it did no better between like cases than predicting no change. Against 10 measured levels of dangling bonds at Si and SiC under SiO₂, HSE06 was 0.58 eV off on average (28% of the gap). That failed our check, as it did no better between like cases than predicting no change. On Si its +1/0 levels were on average 0.31 eV too low (28%), and its 0/−1 levels 0.13 eV too high (12%). On SiC those of a C adatom over a second-layer C, which may not be the measured centre, were 2.01 eV too high (62%). Against 46 measured levels of main-group defects in bulk crystals, placed in the middle of such stacks' channels, HSE06 gave a value for 43, and was 0.13 eV off on average (7% of the gap). That missed our marks, but beat predicting no change between like cases. Against 24 measured levels of transition metals placed likewise, HSE06 was 0.18 eV off on average (13% of the gap). That passed our check. Against 9 measured levels in insulators, which are less surely assigned, HSE06 gave a value for 7, and was 0.54 eV off on average (8% of the insulator's calculated gap), mostly too low. That missed our marks, but beat predicting no change between like cases. Against 36 measured valence offsets at insulators, HSE06 was 0.73 eV off on average (36% of their size), mostly too low. That missed our marks, but beat predicting no change between like cases. HSE06's isotropic hyperfine couplings were a median of 22% from 9 measured ones. That missed our marks, but beat predicting no change between like cases."}], "members": [{"member": "0%: a dangling bond on Si, backed by three O, with Si", "note": "At mid-gap HSE06 has the charge +1 when bare, and 0 with the passivant.", "HSE06": -1.52, "HISS": -1.36, "r²SCAN": -1.45}, {"member": "25%: a dangling bond on Si, backed by three O, with Si₀.₇₅Ge₀.₂₅", "note": "At mid-gap HSE06 has the charge +1 when bare, and 0 with the passivant. Bare: In r²SCAN the search found a lower electronic state for charge −1, whose energy is given without a relaxation of its own.", "HSE06": -1.68, "HISS": -1.53, "r²SCAN": -1.59}], "agreement": {"margin": 0.05, "all methods": {"on_each_member's_sign": {"agree": 2, "disagree": 0}, "on_each_pair's_order": {"agree": 1, "disagree": 0}}, "HISS against HSE06": {"on_each_member's_sign": {"agree": 2, "disagree": 0}, "on_each_pair's_order": {"agree": 1, "disagree": 0}, "mean_difference": 0.155, "mean_absolute_difference_as_percent_of_the_mean_size": 9.7, "mean_absolute_difference_in_changes_between_members_as_percent_of_their_mean_size": 6.3}, "r²SCAN against HSE06": {"on_each_member's_sign": {"agree": 2, "disagree": 0}, "on_each_pair's_order": {"agree": 1, "disagree": 0}, "mean_difference": 0.08, "mean_absolute_difference_as_percent_of_the_mean_size": 5.0, "mean_absolute_difference_in_changes_between_members_as_percent_of_their_mean_size": 12.5}}}]}